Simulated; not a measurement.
{"material": "OsO₂ on diamond(001)", "family": "contacts to diamond", "design": {"semiconductor": "diamond", "face": "(001)", "contact": "OsO2", "termination": null}, "name": "OsO₂ on diamond(001)", "semiconductor": "diamond", "semiconductor_face": "(001)", "contact": "OsO2", "contact_structure": "relaxed from COD 9007542", "contact_space_group": "P4_2/mnm", "spin": "none, so any magnetic order is left out", "terminating_element": null, "segregated_element": null, "method": "Periodic cells of alternating semiconductor and contact, each with two interfaces and its own orientation of the contact, which takes the strain. The learned potential PET-MAD chose each cell's endings and arrangement. Our DFT code then relaxed all but the semiconductor's middle in r²SCAN (PAW, 480 eV). A barrier joins r²SCAN's Fermi level to the bulk's HSE06 band edges through the electrostatic potential in that middle, with spin–orbit coupling in the valence edge. It and the interface energy are means of the cell's two interfaces. The interface energy is against the bulk semiconductor and the strained contact, whose strain energy is the learned potential's, at the chemical potentials given, which are in the middle of any range that is left free, and against the pure element for any added atoms. That with no reservoir has each cell at the potentials that favour it least, of those that the two crystals allow. A relaxation has settled once its forces are under 0.12 eV/Å and the next step promises under 0.03 eV, or once they are under 0.35 eV/Å and two steps have gained under 0.03 eV.", "check_against_measurements": {"summary": "This method failed its comparison with measurements on such contacts. Against published hole barriers of 38 contacts on bare or terminated diamond, it was 0.62 eV off (root mean square), and 0.31 eV too high on average. The difference between two contacts or terminations was 0.66 eV off, which ties with the 0.67 eV of predicting none. Compounds and interface energies are unchecked. That comparison came before terminated faces were made to keep their order, and a rerun of most of those cases was no better. The calculated gap is 5.30 eV, against a measured 5.47 (as quoted by Baumann and Nemanich, Journal of Applied Physics 83, 2072, 1998). So these values are this method's, and aren't known to be a real contact's.", "properties": {}}, "notes": ["every interface is clean and at 0 K; the search lets the outer 3 to 4 Å of each crystal mix, which for a reactive metal can take up most or all of the contact, as that may be only 11 Å thick", "the search is short and can miss the lowest arrangement, and the barriers have no image lowering or band bending", "the k-mesh is shifted to leave out the zone's centre, so states at a band's very edge aren't sampled; a negative barrier means that the Fermi level lies in the band, and its size is rough", "VASP supplied the band edges' small steps from the k-mesh to the true extrema, and the spin–orbit shift"], "electron_barrier_eV": 3.86, "hole_barrier_eV": 1.44, "hse06_band_gap_eV": 5.3, "interface_energy_J_per_m2": 2.48, "interface_energy_with_no_reservoir_J_per_m2": 3.86, "values_are": "means over the cells", "cells_without_a_result": 0, "barrier_standard_error_eV": 0.17, "barrier_standard_error_is": "from the difference between a cell's two interfaces", "chemical_potentials_against_the_elements_eV": {"C": 0.0, "Os": -1.57, "O": -0.79}, "cells": [{"contact_face": "(100)", "contact_strains_percent": [2.9, -2.8], "area_angstrom2": 57.1, "formula": "C189O49Os17", "electron_barrier_eV": 3.69, "hole_barrier_eV": 1.6, "interface_energy_J_per_m2": 2.37, "k_mesh": [6, 4, 1], "largest_force_eV_per_angstrom": 0.339, "relaxation_settled": true, "thickest_mixed_layer_angstrom": 0.0, "contact_atoms": 66, "contact_atoms_over_3.6_angstrom_from_the_semiconductors": 41, "structure_from_the_learned_potential": {"lattice_angstrom": [[2.518, 5.035, 0.0], [-10.071, 2.518, 0.0], [2.768, 2.139, 31.756]], "species": ["O", "O", "O", "O", "O", "O", "O", "O", "Os", "Os", "Os", "O", "O", "O", "O", "O", "O", "O", "O", "O", "C", "C", "C", "C", "C", "C", "C", "C", "C", "C", "C", "C", "C", "C", "C", "C", "C", "C", "C", "C", "C", "C", "C", "C", "C", "C", "C", "C", "C", "C", "C", "C", "C", "C", "C", "C", "C", "C", "C", "C", "C", "C", "C", "C", "C", "C", "C", "C", "C", "C", "C", "C", "C", "C", "C", "C", "C", "C", "C", "C", "C", "C", "C", "C", "C", "C", "C", "C", "C", "C", "C", "C", "C", "C", "C", "C", "C", "C", "C", "C", "C", "C", "C", "C", "C", "C", "C", "C", "C", "C", "C", "C", "C", "C", "C", "C", "C", "C", "C", "C", "C", "C", "C", "C", "C", "C", "C", "C", "C", "C", "C", "C", "C", "C", "C", "C", "C", "C", "C", "C", "C", "C", "C", "C", "C", "C", "C", "C", "C", "C", "C", "C", "C", "C", "C", "C", "C", "C", "C", "C", "C", "C", "C", "C", "C", "C", "C", "C", "C", "C", "C", "C", "C", "C", "C", "C", "C", "C", "C", "C", "C", "C", "C", "C", "C", "C", "C", "C", "C", "C", "C", "C", "C", "C", "C", "C", "C", "C", "C", "C", "C", "C", "C", "C", "C", "C", "C", "C", "C", "O", "O", "O", "O", "O", "O", "O", "O", "Os", "Os", "O", "O", "O", "O", "O", "O", "O", "O", "Os", "Os", "Os", "Os", "O", "O", "O", "O", "O", "O", "O", "O", "Os", "Os", "Os", "Os", "O", "O", "O", "O", "O", "O", "O", "O", "Os", "Os", "Os", "Os"], "cartesian_positions_angstrom": [[-9.991, 2.616, -13.869], [-0.583, 4.489, -13.717], [-6.843, 3.207, -13.641], [-3.764, 3.844, -13.634], [-2.055, 1.864, -13.331], [-2.522, 6.267, -13.346], [-8.406, 5.234, -13.289], [-5.53, 5.691, -13.24], [-3.367, 0.898, -12.486], [-6.99, 4.702, -12.334], [-3.833, 5.188, -12.148], [-5.152, 3.994, -11.173], [-2.542, 3.954, -11.14], [-7.448, 6.136, -11.066], [-5.028, 1.282, -11.019], [0.045, 3.78, -10.975], [-4.926, 6.349, -10.981], [-7.668, 3.668, -10.946], [-0.044, 1.12, -10.919], [-2.447, 1.525, -10.893], [-2.521, 4.24, -9.796], [0.022, 3.81, -9.766], [-5.068, 4.243, -9.775], [-0.012, 1.222, -9.736], [-7.534, 5.822, -9.756], [-2.502, 5.874, -9.716], [-5.006, 5.895, -9.71], [-7.587, 4.179, -9.682], [-2.515, 1.26, -9.678], [-3.789, 3.866, -8.952], [-1.263, 3.835, -8.937], [-6.298, 3.852, -8.915], [1.274, 3.724, -8.911], [-6.285, 6.21, -8.902], [-1.266, 1.252, -8.884], [-8.818, 3.815, -8.878], [-3.778, 1.213, -8.903], [-3.76, 6.21, -8.884], [-6.292, 2.515, -8.086], [-3.793, 2.543, -8.078], [-8.801, 2.492, -8.057], [-1.269, 2.544, -8.024], [1.285, 5.009, -8.007], [1.215, 2.518, -7.957], [-1.228, 5.028, -7.966], [-3.772, 5.029, -7.938], [-6.293, 5.034, -7.935], [-5.042, 2.525, -7.162], [-7.548, 2.512, -7.155], [-2.527, 2.531, -7.151], [-10.054, 2.502, -7.134], [0.015, 5.021, -7.107], [-0.018, 2.527, -7.1], [-2.506, 5.026, -7.091], [-7.564, 5.033, -7.085], [-5.034, 5.028, -7.073], [-5.029, 1.265, -6.24], [-2.513, 1.262, -6.244], [-7.556, 3.765, -6.232], [-0.006, 1.249, -6.236], [-5.038, 3.764, -6.225], [-5.03, 6.3, -6.228], [-2.519, 3.769, -6.225], [-7.553, 6.295, -6.216], [0.0, 3.775, -6.211], [-1.258, 1.257, -5.345], [-3.774, 1.26, -5.346], [-3.779, 3.768, -5.336], [-8.814, 3.771, -5.344], [-3.772, 6.302, -5.343], [-6.29, 6.301, -5.335], [1.26, 3.774, -5.327], [-6.295, 3.768, -5.338], [-1.261, 3.77, -5.334], [-1.261, 5.031, -4.45], [-3.776, 5.036, -4.452], [1.256, 5.036, -4.447], [-6.294, 5.035, -4.451], [-1.257, 2.512, -4.448], [1.26, 2.512, -4.447], [-6.294, 2.517, -4.448], [-3.774, 2.515, -4.449], [-8.815, 2.519, -4.447], [-7.553, 2.518, -3.561], [-7.553, 5.036, -3.561], [-5.036, 2.518, -3.561], [-5.036, 5.036, -3.561], [-2.518, 2.518, -3.561], [-2.518, 5.036, -3.561], [0.0, 0.0, -3.561], [0.0, 2.518, -3.561], [0.0, 5.036, -3.561], [-7.553, 3.777, -2.67], [-7.553, 6.294, -2.67], [-5.036, 3.777, -2.67], [-5.036, 6.294, -2.67], [-2.518, 3.777, -2.67], [-5.036, 1.259, -2.67], [0.0, 1.259, -2.67], [0.0, 3.777, -2.67], [-2.518, 1.259, -2.67], [-3.777, 6.294, -1.78], [-6.294, 3.777, -1.78], [-3.777, 1.259, -1.78], [-3.777, 3.777, -1.78], [-1.259, 1.259, -1.78], [-1.259, 3.777, -1.78], [-6.294, 6.294, -1.78], [-8.812, 3.777, -1.78], [1.259, 3.777, -1.78], [-6.294, 2.518, -0.89], [-6.294, 5.036, -0.89], [-3.777, 2.518, -0.89], [-3.777, 5.036, -0.89], [-1.259, 2.518, -0.89], [-1.259, 5.036, -0.89], [-8.812, 2.518, -0.89], [1.259, 2.518, -0.89], [1.259, 5.036, -0.89], [-2.518, 5.036, 0.0], [-5.036, 2.518, 0.0], [0.0, 5.036, 0.0], [-2.518, 2.518, 0.0], [0.0, 0.0, 0.0], [0.0, 2.518, 0.0], [-5.036, 5.036, 0.0], [-7.553, 2.518, 0.0], [-7.553, 5.036, 0.0], [-2.518, 6.294, 0.89], [-5.036, 3.777, 0.89], [-2.518, 1.259, 0.89], [-2.518, 3.777, 0.89], [0.0, 1.259, 0.89], [0.0, 3.777, 0.89], [-5.036, 6.294, 0.89], [-7.553, 3.777, 0.89], [-7.553, 6.294, 0.89], [-1.259, 3.777, 1.78], [-3.777, 1.259, 1.78], [1.259, 3.777, 1.78], [-1.259, 1.259, 1.78], [-6.294, 6.294, 1.78], [-8.812, 3.777, 1.78], [-3.777, 3.777, 1.78], [-3.777, 6.294, 1.78], [-6.294, 3.777, 1.78], [-1.259, 5.036, 2.67], [-3.777, 2.518, 2.67], [1.259, 5.036, 2.67], [-1.259, 2.518, 2.67], [-8.812, 2.518, 2.67], [1.259, 2.518, 2.67], [-3.777, 5.036, 2.67], [-6.294, 2.518, 2.67], [-6.294, 5.036, 2.67], [0.0, 2.518, 3.561], [0.0, 5.036, 3.561], [-7.553, 5.036, 3.561], [0.0, 0.0, 3.561], [-5.036, 5.036, 3.561], [-7.553, 2.518, 3.561], [-2.518, 2.518, 3.561], [-2.518, 5.036, 3.561], [-5.036, 2.518, 3.561], [-2.522, 1.257, 4.439], [-2.518, 3.776, 4.443], [-0.002, 3.776, 4.444], [-5.026, 1.268, 4.45], [-5.029, 3.78, 4.45], [0.002, 1.248, 4.444], [-7.555, 6.285, 4.454], [-7.557, 3.786, 4.454], [-5.033, 6.296, 4.463], [-1.264, 1.239, 5.301], [-1.27, 3.787, 5.318], [-6.291, 3.803, 5.327], [1.253, 3.75, 5.338], [-3.775, 1.273, 5.346], [-3.753, 6.297, 5.334], [-3.767, 3.762, 5.346], [-6.302, 6.302, 5.363], [-8.82, 3.771, 5.364], [-1.274, 2.504, 6.149], [-6.278, 2.574, 6.185], [1.242, 4.983, 6.195], [-1.269, 5.09, 6.229], [-3.736, 4.984, 6.23], [-6.29, 5.051, 6.249], [1.229, 2.495, 6.271], [-8.826, 2.524, 6.275], [-3.758, 2.519, 6.276], [-0.005, 5.023, 7.058], [-0.105, 2.499, 7.099], [-2.442, 2.51, 7.12], [-7.521, 2.505, 7.133], [-5.005, 5.057, 7.139], [-5.076, 2.541, 7.141], [2.432, 5.033, 7.163], [-7.574, 5.03, 7.169], [-2.495, 5.035, 7.206], [-4.556, 6.304, 7.776], [-0.346, 3.78, 7.885], [-2.23, 1.223, 7.907], [-4.959, 3.794, 7.961], [-7.416, 6.3, 7.988], [-0.504, 1.251, 7.998], [-2.982, 6.341, 8.007], [-7.545, 3.767, 8.023], [-2.012, 3.74, 8.019], [-6.782, 6.328, 9.01], [-2.908, 1.057, 9.065], [0.37, 3.789, 9.07], [-4.636, 3.86, 9.147], [-7.574, 3.732, 9.214], [-0.192, 1.274, 9.297], [-5.352, 1.451, 9.339], [-2.232, 3.539, 9.412], [-3.734, 2.282, 10.348], [-0.524, 2.823, 10.455], [-2.038, 1.864, 11.379], [0.92, 2.24, 11.39], [-2.168, 6.242, 11.48], [-5.781, 5.569, 11.466], [-0.643, 4.25, 11.801], [-3.852, 3.721, 11.762], [2.461, 4.943, 11.982], [-6.958, 3.066, 11.939], [-2.387, 4.883, 12.66], [-1.746, 0.38, 12.703], [-5.64, 4.289, 12.551], [-8.708, 3.53, 12.655], [-0.361, 1.542, 13.612], [-7.298, 4.712, 13.586], [-3.435, 0.898, 13.641], [-4.095, 5.377, 13.553], [-2.227, 3.492, 14.026], [0.926, 4.067, 14.094], [-5.335, 2.893, 14.025], [-8.525, 2.202, 14.093], [-0.519, 2.947, 14.935], [-7.425, 6.102, 14.971], [-3.645, 2.343, 14.936], [-6.774, 1.721, 14.921], [-1.946, 1.812, 15.834], [1.204, 2.442, 15.814], [-2.554, 6.255, 15.8], [-5.673, 5.622, 15.812], [-0.698, 4.37, 16.261], [2.482, 4.938, 16.358], [-3.819, 3.741, 16.277], [-6.92, 3.123, 16.253], [-2.407, 4.872, 17.157], [-1.777, 0.385, 17.229], [-5.538, 4.252, 17.191], [-8.618, 3.606, 17.204]]}, "structure_relaxed_in_r2scan": {"lattice_angstrom": [[2.518, 5.035, 0.0], [-10.071, 2.518, 0.0], [2.912, 2.106, 31.718]], "species": ["O", "O", "O", "O", "O", "O", "O", "O", "Os", "Os", "Os", "O", "O", "O", "O", "O", "O", "O", "O", "O", "C", "C", "C", "C", "C", "C", "C", "C", "C", "C", "C", "C", "C", "C", "C", "C", "C", "C", "C", "C", "C", "C", "C", "C", "C", "C", "C", "C", "C", "C", "C", "C", "C", "C", "C", "C", "C", "C", "C", "C", "C", "C", "C", "C", "C", "C", "C", "C", "C", "C", "C", "C", "C", "C", "C", "C", "C", "C", "C", "C", "C", "C", "C", "C", "C", "C", "C", "C", "C", "C", "C", "C", "C", "C", "C", "C", "C", "C", "C", "C", "C", "C", "C", "C", "C", "C", "C", "C", "C", "C", "C", "C", "C", "C", "C", "C", "C", "C", "C", "C", "C", "C", "C", "C", "C", "C", "C", "C", "C", "C", "C", "C", "C", "C", "C", "C", "C", "C", "C", "C", "C", "C", "C", "C", "C", "C", "C", "C", "C", "C", "C", "C", "C", "C", "C", "C", "C", "C", "C", "C", "C", "C", "C", "C", "C", "C", "C", "C", "C", "C", "C", "C", "C", "C", "C", "C", "C", "C", "C", "C", "C", "C", "C", "C", "C", "C", "C", "C", "C", "C", "C", "C", "C", "C", "C", "C", "C", "C", "C", "C", "C", "C", "C", "C", "C", "C", "C", "C", "C", "O", "O", "O", "O", "O", "O", "O", "O", "Os", "Os", "O", "O", "O", "O", "O", "O", "O", "O", "Os", "Os", "Os", "Os", "O", "O", "O", "O", "O", "O", "O", "O", "Os", "Os", "Os", "Os", "O", "O", "O", "O", "O", "O", "O", "O", "Os", "Os", "Os", "Os"], "cartesian_positions_angstrom": [[-10.114, 2.698, -13.834], [-0.669, 4.608, -13.68], [-6.971, 3.288, -13.703], [-3.906, 3.857, -13.639], [-2.172, 2.01, -13.32], [-2.658, 6.338, -13.378], [-8.518, 5.343, -13.272], [-5.6, 5.758, -13.254], [-3.519, 1.091, -12.481], [-7.096, 4.772, -12.371], [-3.885, 5.19, -12.185], [-5.172, 3.987, -11.176], [-2.584, 3.908, -11.134], [-7.442, 6.186, -11.053], [-5.026, 1.304, -11.03], [0.002, 3.658, -10.973], [-4.929, 6.364, -10.998], [-7.658, 3.695, -10.973], [-0.008, 1.026, -10.936], [-2.422, 1.198, -10.93], [-2.538, 4.227, -9.803], [0.008, 3.776, -9.775], [-5.078, 4.255, -9.786], [-0.002, 1.207, -9.758], [-7.534, 5.833, -9.752], [-2.5, 5.879, -9.724], [-5.011, 5.886, -9.725], [-7.581, 4.199, -9.698], [-2.509, 1.214, -9.701], [-3.797, 3.864, -8.958], [-1.27, 3.828, -8.941], [-6.302, 3.852, -8.925], [1.273, 3.734, -8.918], [-6.28, 6.214, -8.905], [-1.263, 1.255, -8.902], [-8.819, 3.814, -8.894], [-3.776, 1.218, -8.916], [-3.766, 6.216, -8.896], [-6.29, 2.517, -8.096], [-3.797, 2.542, -8.087], [-8.798, 2.497, -8.063], [-1.279, 2.537, -8.032], [1.281, 5.013, -8.017], [1.218, 2.518, -7.966], [-1.231, 5.027, -7.97], [-3.774, 5.029, -7.943], [-6.289, 5.031, -7.934], [-5.041, 2.527, -7.168], [-7.546, 2.511, -7.161], [-2.534, 2.53, -7.153], [-10.059, 2.507, -7.14], [0.018, 5.024, -7.109], [-0.022, 2.527, -7.11], [-2.509, 5.028, -7.092], [-7.563, 5.032, -7.09], [-5.032, 5.029, -7.074], [-5.03, 1.268, -6.241], [-2.518, 1.263, -6.242], [-7.558, 3.765, -6.235], [-0.008, 1.253, -6.239], [-5.037, 3.765, -6.226], [-5.028, 6.3, -6.228], [-2.519, 3.771, -6.224], [-7.552, 6.294, -6.224], [-0.003, 3.774, -6.216], [-1.261, 1.26, -5.345], [-3.776, 1.267, -5.346], [-3.778, 3.767, -5.336], [-8.816, 3.769, -5.345], [-3.772, 6.303, -5.342], [-6.292, 6.299, -5.339], [1.26, 3.778, -5.335], [-6.297, 3.764, -5.341], [-1.26, 3.774, -5.333], [-1.261, 5.038, -4.452], [-3.776, 5.036, -4.453], [1.255, 5.036, -4.45], [-6.293, 5.033, -4.454], [-1.258, 2.517, -4.448], [1.261, 2.515, -4.452], [-6.293, 2.516, -4.446], [-3.774, 2.516, -4.448], [-8.814, 2.516, -4.449], [-7.553, 2.518, -3.561], [-7.553, 5.036, -3.561], [-5.036, 2.518, -3.561], [-5.036, 5.036, -3.561], [-2.518, 2.518, -3.561], [-2.518, 5.036, -3.561], [0.0, 0.0, -3.561], [0.0, 2.518, -3.561], [0.0, 5.036, -3.561], [-7.553, 3.777, -2.67], [-7.553, 6.294, -2.67], [-5.036, 3.777, -2.67], [-5.036, 6.294, -2.67], [-2.518, 3.777, -2.67], [-5.036, 1.259, -2.67], [0.0, 1.259, -2.67], [0.0, 3.777, -2.67], [-2.518, 1.259, -2.67], [-3.777, 6.294, -1.78], [-6.294, 3.777, -1.78], [-3.777, 1.259, -1.78], [-3.777, 3.777, -1.78], [-1.259, 1.259, -1.78], [-1.259, 3.777, -1.78], [-6.294, 6.294, -1.78], [-8.812, 3.777, -1.78], [1.259, 3.777, -1.78], [-6.294, 2.518, -0.89], [-6.294, 5.036, -0.89], [-3.777, 2.518, -0.89], [-3.777, 5.036, -0.89], [-1.259, 2.518, -0.89], [-1.259, 5.036, -0.89], [-8.812, 2.518, -0.89], [1.259, 2.518, -0.89], [1.259, 5.036, -0.89], [-2.518, 5.036, 0.0], [-5.036, 2.518, 0.0], [0.0, 5.036, 0.0], [-2.518, 2.518, 0.0], [0.0, 0.0, 0.0], [0.0, 2.518, 0.0], [-5.036, 5.036, 0.0], [-7.553, 2.518, 0.0], [-7.553, 5.036, 0.0], [-2.518, 6.294, 0.89], [-5.036, 3.777, 0.89], [-2.518, 1.259, 0.89], [-2.518, 3.777, 0.89], [0.0, 1.259, 0.89], [0.0, 3.777, 0.89], [-5.036, 6.294, 0.89], [-7.553, 3.777, 0.89], [-7.553, 6.294, 0.89], [-1.259, 3.777, 1.78], [-3.777, 1.259, 1.78], [1.259, 3.777, 1.78], [-1.259, 1.259, 1.78], [-6.294, 6.294, 1.78], [-8.812, 3.777, 1.78], [-3.777, 3.777, 1.78], [-3.777, 6.294, 1.78], [-6.294, 3.777, 1.78], [-1.259, 5.036, 2.67], [-3.777, 2.518, 2.67], [1.259, 5.036, 2.67], [-1.259, 2.518, 2.67], [-8.812, 2.518, 2.67], [1.259, 2.518, 2.67], [-3.777, 5.036, 2.67], [-6.294, 2.518, 2.67], [-6.294, 5.036, 2.67], [0.0, 2.518, 3.561], [0.0, 5.036, 3.561], [-7.553, 5.036, 3.561], [0.0, 0.0, 3.561], [-5.036, 5.036, 3.561], [-7.553, 2.518, 3.561], [-2.518, 2.518, 3.561], [-2.518, 5.036, 3.561], [-5.036, 2.518, 3.561], [-2.521, 1.257, 4.44], [-2.516, 3.777, 4.442], [-0.003, 3.776, 4.441], [-5.03, 1.267, 4.45], [-5.029, 3.781, 4.449], [0.001, 1.25, 4.451], [-7.554, 6.284, 4.459], [-7.558, 3.784, 4.459], [-5.031, 6.295, 4.465], [-1.265, 1.241, 5.309], [-1.266, 3.79, 5.315], [-6.288, 3.802, 5.332], [1.25, 3.751, 5.337], [-3.776, 1.276, 5.345], [-3.755, 6.295, 5.342], [-3.768, 3.76, 5.347], [-6.299, 6.3, 5.372], [-8.818, 3.771, 5.373], [-1.268, 2.512, 6.147], [-6.278, 2.569, 6.189], [1.242, 4.983, 6.196], [-1.266, 5.088, 6.221], [-3.727, 4.982, 6.232], [-6.288, 5.05, 6.259], [1.227, 2.502, 6.272], [-8.822, 2.52, 6.286], [-3.758, 2.519, 6.278], [-0.009, 5.032, 7.062], [-0.098, 2.507, 7.104], [-2.439, 2.518, 7.12], [-7.506, 2.505, 7.14], [-4.993, 5.046, 7.158], [-5.071, 2.534, 7.145], [2.433, 5.039, 7.169], [-7.574, 5.033, 7.169], [-2.487, 5.034, 7.194], [-4.543, 6.296, 7.807], [-0.346, 3.787, 7.891], [-2.208, 1.235, 7.912], [-4.978, 3.783, 7.976], [-7.429, 6.303, 8.002], [-0.507, 1.261, 7.999], [-2.979, 6.324, 7.993], [-7.557, 3.764, 8.023], [-2.01, 3.749, 8.011], [-6.859, 6.317, 9.056], [-2.85, 1.088, 9.094], [0.342, 3.813, 9.09], [-4.701, 3.841, 9.184], [-7.63, 3.728, 9.212], [-0.18, 1.28, 9.298], [-5.31, 1.407, 9.327], [-2.214, 3.561, 9.406], [-3.722, 2.361, 10.314], [-0.522, 2.825, 10.474], [-2.063, 1.918, 11.395], [0.894, 2.238, 11.416], [-2.23, 6.322, 11.472], [-5.765, 5.651, 11.449], [-0.621, 4.328, 11.782], [-3.836, 3.813, 11.734], [2.521, 4.94, 12.034], [-6.895, 3.114, 11.922], [-2.36, 4.93, 12.616], [-1.702, 0.457, 12.661], [-5.596, 4.38, 12.53], [-8.633, 3.582, 12.678], [-0.328, 1.589, 13.609], [-7.231, 4.766, 13.591], [-3.417, 0.926, 13.621], [-4.06, 5.412, 13.538], [-2.174, 3.53, 13.977], [0.962, 4.116, 14.046], [-5.31, 2.932, 14.007], [-8.496, 2.259, 14.089], [-0.476, 3.012, 14.904], [-7.393, 6.166, 14.952], [-3.616, 2.398, 14.892], [-6.737, 1.762, 14.902], [-1.917, 1.882, 15.804], [1.248, 2.513, 15.791], [-2.522, 6.31, 15.774], [-5.655, 5.656, 15.795], [-0.639, 4.439, 16.224], [2.497, 5.009, 16.315], [-3.793, 3.803, 16.193], [-6.911, 3.151, 16.239], [-2.38, 4.91, 17.089], [-1.718, 0.487, 17.193], [-5.521, 4.262, 17.167], [-8.603, 3.675, 17.166]]}}, {"contact_face": "(100)", "contact_strains_percent": [3.2, -3.1], "area_angstrom2": 57.1, "formula": "C186O48Os19", "electron_barrier_eV": 4.03, "hole_barrier_eV": 1.27, "interface_energy_J_per_m2": 2.58, "rough_electron_barriers_at_the_semiconductors_upper_and_lower_faces_from_the_field_in_its_middle_eV": [4.37, 3.68], "k_mesh": [4, 4, 1], "largest_force_eV_per_angstrom": 0.283, "relaxation_settled": true, "thickest_mixed_layer_angstrom": 0.0, "contact_atoms": 67, "contact_atoms_over_3.6_angstrom_from_the_semiconductors": 40, "structure_from_the_learned_potential": {"lattice_angstrom": [[-7.553, 0.0, 0.0], [-2.518, -7.553, 0.0], [3.368, 0.292, 31.263]], "species": ["O", "O", "O", "O", "O", "O", "O", "O", "Os", "Os", "Os", "O", "O", "O", "O", "O", "O", "O", "O", "C", "C", "C", "C", "C", "C", "C", "C", "C", "C", "C", "C", "C", "C", "C", "C", "C", "C", "C", "C", "C", "C", "C", "C", "C", "C", "C", "C", "C", "C", "C", "C", "C", "C", "C", "C", "C", "C", "C", "C", "C", "C", "C", "C", "C", "C", "C", "C", "C", "C", "C", "C", "C", "C", "C", "C", "C", "C", "C", "C", "C", "C", "C", "C", "C", "C", "C", "C", "C", "C", "C", "C", "C", "C", "C", "C", "C", "C", "C", "C", "C", "C", "C", "C", "C", "C", "C", "C", "C", "C", "C", "C", "C", "C", "C", "C", "C", "C", "C", "C", "C", "C", "C", "C", "C", "C", "C", "C", "C", "C", "C", "C", "C", "C", "C", "C", "C", "C", "C", "C", "C", "C", "C", "C", "C", "C", "C", "C", "C", "C", "C", "C", "C", "C", "C", "C", "C", "C", "C", "C", "C", "C", "C", "C", "C", "C", "C", "C", "C", "C", "C", "C", "C", "C", "C", "C", "C", "C", "C", "C", "C", "C", "C", "C", "C", "C", "C", "C", "C", "C", "C", "C", "C", "C", "C", "C", "C", "C", "C", "C", "C", "C", "C", "C", "C", "C", "O", "O", "O", "O", "O", "O", "O", "O", "Os", "Os", "Os", "Os", "O", "O", "O", "O", "O", "O", "O", "O", "Os", "Os", "Os", "Os", "O", "O", "O", "O", "O", "O", "O", "O", "Os", "Os", "Os", "Os", "O", "O", "O", "O", "O", "O", "O", "O", "Os", "Os", "Os", "Os"], "cartesian_positions_angstrom": [[-3.37, -7.078, -13.611], [-5.936, -3.191, -13.485], [-3.377, -1.249, -13.473], [-8.537, -5.086, -13.478], [-6.091, -6.082, -13.199], [-5.891, -0.396, -13.081], [-0.865, -2.281, -13.083], [-3.32, -3.901, -12.918], [-6.681, -7.496, -12.22], [-6.767, -1.994, -12.208], [-1.908, -4.226, -11.87], [-2.45, -5.964, -11.188], [-7.646, -3.591, -11.094], [-5.054, -1.346, -11.019], [-7.549, -6.289, -10.994], [-5.05, -4.173, -10.914], [-5.04, -6.904, -10.917], [-7.625, -0.978, -10.852], [-2.505, -1.886, -10.82], [-2.495, -5.777, -9.808], [-5.051, -6.443, -9.77], [-2.464, -4.188, -9.763], [-5.026, -3.838, -9.758], [-7.574, -3.294, -9.738], [-7.569, -6.721, -9.726], [-5.067, -0.887, -9.71], [-2.514, -1.438, -9.7], [-7.574, -1.606, -9.654], [-3.773, -6.245, -8.979], [-3.751, -3.8, -8.947], [-6.295, -3.699, -8.939], [-8.81, -6.284, -8.928], [-6.3, -6.348, -8.916], [-1.249, -3.77, -8.909], [-3.787, -1.224, -8.894], [-6.307, -1.255, -8.858], [-1.268, -1.306, -8.854], [-6.314, -5.034, -8.059], [-3.762, -7.556, -8.032], [-3.778, -2.528, -8.032], [-8.738, -5.037, -8.017], [-3.807, -5.037, -8.008], [-8.878, -7.539, -7.999], [-6.246, -2.508, -7.975], [-3.748, -0.01, -7.966], [-1.304, -2.544, -7.953], [-2.508, -5.043, -7.139], [-5.048, -5.039, -7.136], [-7.537, -5.035, -7.124], [-5.02, -2.527, -7.105], [-7.561, -7.542, -7.111], [-2.531, -7.548, -7.109], [-5.025, -7.546, -7.111], [-2.538, -2.529, -7.098], [-7.548, -2.523, -7.105], [-5.039, -6.292, -6.231], [-2.527, -6.292, -6.233], [-5.031, -1.256, -6.228], [-2.524, -3.792, -6.232], [-5.037, -3.788, -6.232], [-7.548, -6.288, -6.225], [-7.542, -3.78, -6.226], [-7.56, -1.263, -6.223], [-2.512, -1.26, -6.225], [-8.816, -6.296, -5.342], [-3.782, -6.288, -5.34], [-1.258, -3.783, -5.341], [-6.293, -1.262, -5.339], [-3.778, -3.79, -5.342], [-6.294, -6.301, -5.335], [-6.291, -3.776, -5.336], [-3.773, -1.252, -5.339], [-1.258, -1.265, -5.334], [-8.811, -5.039, -4.451], [-3.777, -2.521, -4.454], [-6.295, -0.003, -4.45], [-3.777, -7.554, -4.45], [-1.259, -2.523, -4.447], [-6.293, -5.037, -4.45], [-6.294, -2.519, -4.446], [-3.778, -5.038, -4.446], [-6.292, -7.556, -4.444], [-2.518, -5.036, -3.561], [-2.518, -2.518, -3.561], [-7.553, -5.036, -3.561], [-7.553, -2.518, -3.561], [-7.553, 0.0, -3.561], [-5.036, -5.036, -3.561], [-5.036, -2.518, -3.561], [-5.036, 0.0, -3.561], [-2.518, 0.0, -3.561], [-2.518, -3.777, -2.67], [-2.518, -1.259, -2.67], [-7.553, -3.777, -2.67], [-7.553, -1.259, -2.67], [-2.518, -6.294, -2.67], [-5.036, -3.777, -2.67], [-5.036, -1.259, -2.67], [-7.553, -6.294, -2.67], [-5.036, -6.294, -2.67], [-8.812, -6.294, -1.78], [-1.259, -3.777, -1.78], [-6.294, -6.294, -1.78], [-6.294, -3.777, -1.78], [-6.294, -1.259, -1.78], [-3.777, -6.294, -1.78], [-3.777, -3.777, -1.78], [-3.777, -1.259, -1.78], [-1.259, -1.259, -1.78], [-8.812, -5.036, -0.89], [-1.259, -2.518, -0.89], [-6.294, -5.036, -0.89], [-6.294, -2.518, -0.89], [-6.294, 0.0, -0.89], [-3.777, -5.036, -0.89], [-3.777, -2.518, -0.89], [-3.777, 0.0, -0.89], [-1.259, 0.0, -0.89], [-7.553, -7.553, 0.0], [-7.553, -5.036, 0.0], [-5.036, -7.553, 0.0], [-5.036, -5.036, 0.0], [-5.036, -2.518, 0.0], [-2.518, -7.553, 0.0], [-2.518, -5.036, 0.0], [-2.518, -2.518, 0.0], [-7.553, -2.518, 0.0], [-7.553, -6.294, 0.89], [-7.553, -3.777, 0.89], [-5.036, -6.294, 0.89], [-5.036, -3.777, 0.89], [-5.036, -1.259, 0.89], [-2.518, -6.294, 0.89], [-2.518, -3.777, 0.89], [-2.518, -1.259, 0.89], [-7.553, -1.259, 0.89], [-3.777, -1.259, 1.78], [-6.294, -6.294, 1.78], [-1.259, -1.259, 1.78], [-3.777, -6.294, 1.78], [-3.777, -3.777, 1.78], [-6.294, -1.259, 1.78], [-8.812, -6.294, 1.78], [-8.812, -3.777, 1.78], [-6.294, -3.777, 1.78], [-6.294, -7.553, 2.67], [-6.294, -5.036, 2.67], [-3.777, -7.553, 2.67], [-3.777, -5.036, 2.67], [-3.777, -2.518, 2.67], [-8.812, -7.553, 2.67], [-8.812, -5.036, 2.67], [-1.259, -2.518, 2.67], [-6.294, -2.518, 2.67], [-2.518, -2.518, 3.561], [-2.518, 0.0, 3.561], [-7.553, -2.518, 3.561], [-2.518, -7.553, 3.561], [-2.518, -5.036, 3.561], [-5.036, -2.518, 3.561], [-7.553, -7.553, 3.561], [-7.553, -5.036, 3.561], [-5.036, -5.036, 3.561], [-7.558, -3.785, 4.414], [-7.553, -1.249, 4.414], [-2.519, -3.775, 4.431], [-5.038, -1.262, 4.431], [-5.035, -3.79, 4.442], [-2.518, -1.244, 4.444], [-7.538, -6.296, 4.476], [-2.534, -6.294, 4.481], [-5.041, -6.293, 4.518], [-1.252, -3.757, 5.284], [-6.309, -1.277, 5.284], [-6.327, -3.806, 5.293], [-1.224, -1.234, 5.301], [-8.81, -6.297, 5.31], [-3.796, -1.262, 5.329], [-3.756, -3.77, 5.331], [-6.258, -6.3, 5.466], [-3.823, -6.279, 5.47], [-6.321, -2.583, 6.126], [-1.234, -2.459, 6.134], [-6.288, -0.039, 6.15], [-8.82, -5.0, 6.147], [-3.776, -2.513, 6.188], [-6.323, -4.959, 6.333], [-3.781, -0.104, 6.35], [-1.239, -0.067, 6.348], [-3.778, -4.928, 6.359], [-5.092, -2.696, 6.986], [-2.459, -2.327, 6.994], [-7.548, -2.529, 7.073], [-7.654, -5.021, 7.112], [-2.439, -4.937, 7.119], [-5.11, -0.11, 7.116], [-7.456, -0.015, 7.122], [-2.485, -0.584, 7.261], [-5.081, -4.426, 7.266], [-7.961, -6.368, 7.877], [-9.626, -6.243, 7.899], [-5.468, -1.486, 7.935], [-7.137, -1.308, 7.928], [-2.118, -3.533, 7.946], [-7.997, -3.747, 7.948], [-5.121, -4.734, 8.583], [-2.518, -0.252, 8.627], [-7.462, -6.524, 9.116], [-2.651, -3.359, 9.159], [-7.646, -1.368, 9.172], [-2.463, -6.074, 9.22], [-5.083, -1.751, 9.25], [-7.62, -3.863, 9.296], [-3.246, -1.711, 10.116], [-5.797, -3.57, 10.121], [-3.4, -7.517, 10.206], [-8.384, -5.471, 10.359], [-4.121, -3.261, 11.086], [-6.602, -5.144, 11.12], [-1.602, -1.544, 11.166], [-9.242, -7.133, 11.162], [-4.073, -0.475, 11.452], [-4.139, -6.174, 11.466], [-6.585, -2.448, 11.528], [-1.601, -4.279, 11.624], [-5.835, -0.797, 12.406], [-8.351, -2.687, 12.469], [-3.376, -4.53, 12.417], [-5.859, -6.425, 12.402], [-2.565, -2.933, 13.338], [-5.11, -4.796, 13.309], [-7.61, -6.7, 13.303], [-7.571, -1.05, 13.329], [-5.061, -1.982, 13.764], [-7.604, -3.866, 13.808], [-2.6, -5.741, 13.771], [-2.565, -0.091, 13.742], [-3.314, -1.728, 14.655], [-5.85, -3.606, 14.663], [-8.383, -5.498, 14.656], [-3.33, -7.39, 14.645], [-4.092, -3.367, 15.536], [-6.636, -5.23, 15.539], [-9.133, -7.136, 15.527], [-1.534, -1.503, 15.55], [-4.066, -0.528, 15.971], [-6.584, -2.408, 16.012], [-1.558, -4.295, 16.052], [-4.139, -6.171, 15.948], [-5.809, -0.777, 16.9], [-8.315, -2.658, 16.972], [-3.33, -4.542, 16.914], [-5.876, -6.427, 16.88]]}, "structure_relaxed_in_r2scan": {"lattice_angstrom": [[-7.553, 0.0, 0.0], [-2.518, -7.553, 0.0], [3.299, 0.237, 31.287]], "species": ["O", "O", "O", "O", "O", "O", "O", "O", "Os", "Os", "Os", "O", "O", "O", "O", "O", "O", "O", "O", "C", "C", "C", "C", "C", "C", "C", "C", "C", "C", "C", "C", "C", "C", "C", "C", "C", "C", "C", "C", "C", "C", "C", "C", "C", "C", "C", "C", "C", "C", "C", "C", "C", "C", "C", "C", "C", "C", "C", "C", "C", "C", "C", "C", "C", "C", "C", "C", "C", "C", "C", "C", "C", "C", "C", "C", "C", "C", "C", "C", "C", "C", "C", "C", "C", "C", "C", "C", "C", "C", "C", "C", "C", "C", "C", "C", "C", "C", "C", "C", "C", "C", "C", "C", "C", "C", "C", "C", "C", "C", "C", "C", "C", "C", "C", "C", "C", "C", "C", "C", "C", "C", "C", "C", "C", "C", "C", "C", "C", "C", "C", "C", "C", "C", "C", "C", "C", "C", "C", "C", "C", "C", "C", "C", "C", "C", "C", "C", "C", "C", "C", "C", "C", "C", "C", "C", "C", "C", "C", "C", "C", "C", "C", "C", "C", "C", "C", "C", "C", "C", "C", "C", "C", "C", "C", "C", "C", "C", "C", "C", "C", "C", "C", "C", "C", "C", "C", "C", "C", "C", "C", "C", "C", "C", "C", "C", "C", "C", "C", "C", "C", "C", "C", "C", "C", "C", "O", "O", "O", "O", "O", "O", "O", "O", "Os", "Os", "Os", "Os", "O", "O", "O", "O", "O", "O", "O", "O", "Os", "Os", "Os", "Os", "O", "O", "O", "O", "O", "O", "O", "O", "Os", "Os", "Os", "Os", "O", "O", "O", "O", "O", "O", "O", "O", "Os", "Os", "Os", "Os"], "cartesian_positions_angstrom": [[-3.309, -7.05, -13.674], [-5.859, -3.165, -13.54], [-3.312, -1.15, -13.47], [-8.452, -5.051, -13.526], [-6.035, -6.004, -13.205], [-5.857, -0.352, -13.107], [-0.802, -2.229, -13.155], [-3.24, -3.838, -12.923], [-6.659, -7.436, -12.231], [-6.719, -1.956, -12.264], [-1.907, -4.303, -11.874], [-2.429, -6.007, -11.171], [-7.659, -3.584, -11.146], [-5.046, -1.297, -11.054], [-7.556, -6.237, -10.982], [-5.026, -4.103, -10.948], [-5.044, -6.823, -10.945], [-7.614, -0.976, -10.882], [-2.512, -1.838, -10.834], [-2.498, -5.805, -9.78], [-5.06, -6.423, -9.776], [-2.465, -4.194, -9.774], [-5.024, -3.83, -9.776], [-7.576, -3.289, -9.771], [-7.578, -6.708, -9.722], [-5.067, -0.874, -9.729], [-2.517, -1.414, -9.706], [-7.575, -1.608, -9.683], [-3.777, -6.251, -8.976], [-3.749, -3.805, -8.959], [-6.3, -3.708, -8.961], [-8.815, -6.286, -8.917], [-6.309, -6.348, -8.917], [-1.242, -3.774, -8.925], [-3.792, -1.225, -8.904], [-6.309, -1.255, -8.881], [-1.264, -1.304, -8.865], [-6.313, -5.032, -8.062], [-3.762, -7.557, -8.039], [-3.774, -2.529, -8.042], [-8.737, -5.032, -8.017], [-3.805, -5.036, -8.014], [-8.875, -7.547, -8.008], [-6.254, -2.51, -7.993], [-3.751, -0.011, -7.973], [-1.302, -2.544, -7.972], [-2.508, -5.042, -7.138], [-5.047, -5.03, -7.14], [-7.533, -5.04, -7.121], [-5.023, -2.526, -7.124], [-7.563, -7.552, -7.118], [-2.53, -7.549, -7.118], [-5.024, -7.545, -7.121], [-2.534, -2.524, -7.109], [-7.552, -2.526, -7.113], [-5.033, -6.289, -6.236], [-2.524, -6.294, -6.235], [-5.032, -1.26, -6.232], [-2.522, -3.788, -6.236], [-5.035, -3.778, -6.234], [-7.544, -6.3, -6.228], [-7.545, -3.78, -6.228], [-7.564, -1.263, -6.228], [-2.516, -1.256, -6.229], [-8.812, -6.29, -5.348], [-3.778, -6.286, -5.341], [-1.26, -3.783, -5.342], [-6.296, -1.26, -5.344], [-3.776, -3.784, -5.344], [-6.288, -6.295, -5.339], [-6.291, -3.776, -5.34], [-3.775, -1.256, -5.34], [-1.262, -1.265, -5.336], [-8.812, -5.039, -4.451], [-3.777, -2.52, -4.453], [-6.294, 0.002, -4.456], [-3.778, -7.553, -4.453], [-1.259, -2.523, -4.449], [-6.293, -5.035, -4.45], [-6.294, -2.518, -4.451], [-3.778, -5.034, -4.449], [-6.294, -7.554, -4.45], [-2.518, -5.036, -3.561], [-2.518, -2.518, -3.561], [-7.553, -5.036, -3.561], [-7.553, -2.518, -3.561], [-7.553, 0.0, -3.561], [-5.036, -5.036, -3.561], [-5.036, -2.518, -3.561], [-5.036, 0.0, -3.561], [-2.518, 0.0, -3.561], [-2.518, -3.777, -2.67], [-2.518, -1.259, -2.67], [-7.553, -3.777, -2.67], [-7.553, -1.259, -2.67], [-2.518, -6.294, -2.67], [-5.036, -3.777, -2.67], [-5.036, -1.259, -2.67], [-7.553, -6.294, -2.67], [-5.036, -6.294, -2.67], [-8.812, -6.294, -1.78], [-1.259, -3.777, -1.78], [-6.294, -6.294, -1.78], [-6.294, -3.777, -1.78], [-6.294, -1.259, -1.78], [-3.777, -6.294, -1.78], [-3.777, -3.777, -1.78], [-3.777, -1.259, -1.78], [-1.259, -1.259, -1.78], [-8.812, -5.036, -0.89], [-1.259, -2.518, -0.89], [-6.294, -5.036, -0.89], [-6.294, -2.518, -0.89], [-6.294, 0.0, -0.89], [-3.777, -5.036, -0.89], [-3.777, -2.518, -0.89], [-3.777, 0.0, -0.89], [-1.259, 0.0, -0.89], [-7.553, -7.553, 0.0], [-7.553, -5.036, 0.0], [-5.036, -7.553, 0.0], [-5.036, -5.036, 0.0], [-5.036, -2.518, 0.0], [-2.518, -7.553, 0.0], [-2.518, -5.036, 0.0], [-2.518, -2.518, 0.0], [-7.553, -2.518, 0.0], [-7.553, -6.294, 0.89], [-7.553, -3.777, 0.89], [-5.036, -6.294, 0.89], [-5.036, -3.777, 0.89], [-5.036, -1.259, 0.89], [-2.518, -6.294, 0.89], [-2.518, -3.777, 0.89], [-2.518, -1.259, 0.89], [-7.553, -1.259, 0.89], [-3.777, -1.259, 1.78], [-6.294, -6.294, 1.78], [-1.259, -1.259, 1.78], [-3.777, -6.294, 1.78], [-3.777, -3.777, 1.78], [-6.294, -1.259, 1.78], [-8.812, -6.294, 1.78], [-8.812, -3.777, 1.78], [-6.294, -3.777, 1.78], [-6.294, -7.553, 2.67], [-6.294, -5.036, 2.67], [-3.777, -7.553, 2.67], [-3.777, -5.036, 2.67], [-3.777, -2.518, 2.67], [-8.812, -7.553, 2.67], [-8.812, -5.036, 2.67], [-1.259, -2.518, 2.67], [-6.294, -2.518, 2.67], [-2.518, -2.518, 3.561], [-2.518, 0.0, 3.561], [-7.553, -2.518, 3.561], [-2.518, -7.553, 3.561], [-2.518, -5.036, 3.561], [-5.036, -2.518, 3.561], [-7.553, -7.553, 3.561], [-7.553, -5.036, 3.561], [-5.036, -5.036, 3.561], [-7.557, -3.784, 4.413], [-7.548, -1.249, 4.415], [-2.521, -3.774, 4.433], [-5.036, -1.26, 4.434], [-5.032, -3.791, 4.443], [-2.515, -1.244, 4.447], [-7.537, -6.296, 4.482], [-2.538, -6.295, 4.481], [-5.029, -6.296, 4.522], [-1.252, -3.757, 5.282], [-6.306, -1.278, 5.287], [-6.327, -3.802, 5.291], [-1.221, -1.236, 5.303], [-8.814, -6.296, 5.312], [-3.792, -1.263, 5.335], [-3.757, -3.766, 5.34], [-6.25, -6.306, 5.471], [-3.818, -6.285, 5.485], [-6.32, -2.582, 6.129], [-1.228, -2.462, 6.137], [-6.287, -0.037, 6.152], [-8.818, -4.999, 6.145], [-3.77, -2.511, 6.197], [-6.324, -4.958, 6.329], [-3.772, -0.108, 6.368], [-1.237, -0.077, 6.36], [-3.781, -4.931, 6.363], [-5.09, -2.699, 6.983], [-2.451, -2.341, 6.994], [-7.546, -2.526, 7.083], [-7.655, -5.017, 7.123], [-2.442, -4.938, 7.119], [-5.106, -0.106, 7.126], [-7.453, -0.011, 7.133], [-2.477, -0.605, 7.279], [-5.095, -4.434, 7.251], [-7.968, -6.36, 7.885], [-9.62, -6.237, 7.898], [-5.475, -1.499, 7.934], [-7.121, -1.306, 7.93], [-2.117, -3.546, 7.946], [-8.015, -3.743, 7.961], [-5.169, -4.737, 8.576], [-2.496, -0.318, 8.666], [-7.476, -6.519, 9.133], [-2.686, -3.388, 9.161], [-7.628, -1.352, 9.176], [-2.448, -6.089, 9.228], [-5.088, -1.822, 9.25], [-7.652, -3.886, 9.317], [-3.295, -1.767, 10.109], [-5.828, -3.61, 10.142], [-3.38, -7.496, 10.221], [-8.428, -5.486, 10.387], [-4.15, -3.307, 11.083], [-6.628, -5.18, 11.133], [-1.649, -1.515, 11.117], [-9.228, -7.14, 11.196], [-4.097, -0.5, 11.441], [-4.137, -6.174, 11.446], [-6.605, -2.46, 11.524], [-1.603, -4.234, 11.611], [-5.826, -0.819, 12.412], [-8.375, -2.664, 12.445], [-3.376, -4.553, 12.392], [-5.854, -6.457, 12.394], [-2.582, -2.931, 13.314], [-5.111, -4.816, 13.307], [-7.615, -6.705, 13.307], [-7.587, -1.044, 13.312], [-5.065, -2.007, 13.746], [-7.61, -3.869, 13.771], [-2.591, -5.756, 13.746], [-2.574, -0.112, 13.739], [-3.329, -1.749, 14.649], [-5.852, -3.629, 14.63], [-8.387, -5.494, 14.643], [-3.333, -7.397, 14.625], [-4.105, -3.394, 15.522], [-6.629, -5.25, 15.517], [-9.143, -7.13, 15.509], [-1.553, -1.499, 15.538], [-4.082, -0.529, 15.964], [-6.571, -2.433, 15.943], [-1.537, -4.287, 16.043], [-4.127, -6.197, 15.935], [-5.844, -0.792, 16.873], [-8.291, -2.617, 16.96], [-3.317, -4.536, 16.901], [-5.867, -6.437, 16.869]]}}], "notes_on_the_results": {"notes": ["the search could add or remove atoms at the chemical potentials given, as if from a reservoir, and the interface energy includes what that gained; had the two crystals been their only source, with pure elements left over, the same cells would give 3.86 J/m², or less if those elements reacted in turn"]}, "run_times": ["structure search with the learned potential PET-MAD, 3 runs (231 to 255 atoms): 1,467 to 1,641 s each on 16 vCPUs (AMD EPYC).", "r²SCAN relaxation in our DFT code, 2 runs (253 to 255 atoms): 369 to 1,251 s each on 16 vCPUs (AMD EPYC, Intel Xeon).", "r²SCAN single point in our DFT code (255 atoms): 734 s on 16 vCPUs (AMD EPYC).", "r²SCAN single point in our DFT code (253 atoms): 112 s on 16 vCPUs (AMD EPYC)."]}